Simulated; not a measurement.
{"formula": "CuCoMnO4", "space_group": "P4_122", "property": "magnetocrystalline anisotropy and orbital moments", "method": {"name": "r²SCAN with spin–orbit coupling, in the projected form, by second variation, without the spins' canting", "program": "dft", "known_error": "On insulators with first-row d³ or high-spin d⁵ ions in our tests, it missed the measured anisotropy by up to 0.35 meV per magnetic atom. On eight of those in the DFT code, second variation missed by up to 0.13 meV, which was half of that crystal's measured value, and gave the wrong sign for one with a tiny anisotropy. r²SCAN has no unique form for spins that can tilt. On 60 random magnets with small cells, in the DFT code but with older PAW data and coarser k-meshes, the spin–orbit part in its multicollinear form, which we trust less, differed from the projected form's by a median of 21%, and had the other sign for 6."}, "notes": ["The anisotropy is for 0 K, and includes the dipolar energy. We haven't tested the orbital moments against measurements.", "The remaining notes are on the crystal's structure and ground state.", "In our tests on oxides, the gap in r²SCAN with a U missed measured ones by 0.5 eV on average, and was about as often too wide as too narrow.", "r²SCAN+U can choose the wrong magnetic order, or give one to a crystal that really has none."], "caution": "Some of these results are doubtful; see the notes after them.", "structure": {"cell": {"a": 5.772, "c": 8.192}, "sites": [["Cu", "4c", 0.2473, 0.2473, 0.375], ["Co", "4a", 0, 0.2486, 0], ["Mn", "4b", 0.5, 0.2454, 0], ["O", "8d", 0.0299, 0.2491, 0.766], ["O", "8d", 0.25, 0.4707, 0.9849]], "relaxed_in": "r²SCAN+U (U = 3 eV on Cu, 2.3 eV on Co and 1.7 eV on Mn)", "starting_structure": "a calculated one from the Open Quantum Materials Database"}, "values": {"anisotropy_constant_MJ_per_m3": -0.04, "anisotropy_energy_meV_per_magnetic_atom": -0.017, "easy_plane_at_right_angles_to": "c", "direction_is_clear_of_the_known_error": false, "spin_magnetisation_T": 0.51, "orbital_moments_μB": {"spins along c": {"Cu": 0.014, "Mn": -0.011}, "spins along a": {"Cu": 0.015, "Mn": -0.011}}}, "ground_state": {"method": "r²SCAN+U", "program": "dft", "energy_above_hull_meV_per_atom": 39, "magnetic_order": "ferromagnetic"}, "notes_on_the_results": {"notes": ["Spin–orbit coupling is added to the collinear state by second variation. In r²SCAN the spin moments within atomic spheres are Cu −0.11, Co 0.05, Mn 2.68 μB. This calculation leaves out the U, so its moments and gap differ from the ground state's. Without spin–orbit coupling, and on a rough k-mesh, the gap is about 0.6 eV.", "The spins come out lying in the plane at right angles to c. Along c they cost 0.0169 meV per magnetic atom more, so K = −0.0396 MJ/m³, to within about 0.0001 from the k-points and their smearing. K is less than semilocal functionals usually miss by in an insulator, so which direction is easier isn't settled.", "In meV per magnetic atom, the energy along a less that along c is made of −0.0314 from spin–orbit coupling in second variation and +0.0145 from the dipolar fields between the atoms (without a sample's shape). Half the change in each element's spin–orbit energy is Cu −0.0089, Co −0.0245, Mn +0.0023, O +0.0005. That splits what two elements cause together equally between them, and would add up to the first part if second order were exact.", "Orbital moments are means over a site's atoms, projected on orthogonalised (Löwdin) atomic orbitals, in second variation, and positive where parallel to the atom's spin.", "The anisotropy field 2|K|/M would be 0.194 T, but no field, magnetic hardness or energy product is given as a value, since K's sign isn't settled.", "The dipolar part is summed over the spin density of the run without spin–orbit coupling. It leaves out each atom's field on itself, taking an atom to be all the points that lie nearest to it. With touching spheres as the atoms, it would be +0.0147 meV per magnetic atom, in place of +0.0145.", "In its projected form, r²SCAN sees the spin density only along the direction that is being tested, so a tilt of the spins away from that direction has no exchange field. Symmetry lets the spins cant when they lie along some of these directions. The projected form leaves out the energy of that canting, which can exceed the whole anisotropy, and reverse its sign. Second variation in the multicollinear form, which includes canting but can also give an ion a false anisotropy, above all one of spin ½, would make the whole energy along a less that along c −0.105 meV per magnetic atom, in place of −0.017.", "The finest k-mesh has 512 points, with a smearing of 0.05 eV. The directions are compared by their free energies at that smearing. The PAW data and the cutoff, of 594 eV, are the defaults of the DFT code."]}, "run_times": {"this_property": ["r²SCAN single point (28 atoms, 64 k-points, spin-polarised): 29 s on 8 vCPUs (Intel Xeon).", "NumPy and SciPy, dipolar sum over the spin density: 13 s on 8 vCPUs (Intel Xeon).", "r²SCAN single point with force-theorem magnetic anisotropy, continued from the converged state, 3 runs (28 atoms, 64 k-points, spin-polarised): from 51 s to 4.2 min (512-point k-mesh for the non-self-consistent bands) on 8 vCPUs (Intel Xeon), summing to 7.8 min.", "Together these used 68 vCPU-minutes."]}}